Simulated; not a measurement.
{"formula": "NaBiO3", "space_group": "R-3", "property": "relaxed structure and ground state", "method": {"name": "rVV10", "program": "VASP 6.6.1", "in_general": "The crystal is relaxed with density functional theory in VASP, a plane-wave PAW code, using rVV10, a nonlocal van der Waals functional, with spin. DFT starts from a learned potential's guess (PET-MAD or PET-OMat) where that lies near the starting structure, and from the starting structure too where the guess goes far. A few collinear magnetic orders are tried wherever a moment survives, and the relaxation keeps the starting symmetry unless such an order lowers it. All this is at 0 K, for perfectly ordered crystals, without zero-point energy, spin–orbit coupling or a Hubbard U. VASP gives the energies, forces and stresses, and our own optimiser moves the atoms and the cell, with the stress corrected for the finite cutoff."}, "structure": {"cell": {"a": 5.699, "c": 15.83}, "sites": [["Na", "6c", 0, 0, 0.1375], ["Bi", "6c", 0, 0, 0.3451], ["O", "18f", 0.0193, 0.3864, 0.9232]], "relaxed_in": "rVV10", "starting_structure": "a measured one from the Crystallography Open Database", "before_relaxation": {"space_group": "R-3", "cell": {"a": 5.567, "c": 15.989}, "sites": [["Na", "6c", 0, 0, 0.1446], ["Bi", "6c", 0, 0, 0.3428], ["O", "18f", 0.0174, 0.3888, 0.9256]]}}, "values": {"volume_Å3_per_atom": 14.84, "density_g_per_cm3": 6.26, "formation_energy_eV_per_atom": -1.285, "band_gap_eV": 0.9, "least_direct_gap_eV": 1.03, "magnetic_order": "none"}, "measured": ["Measured at an unlisted temperature: a = 5.567 Å and c = 15.989 Å (Kumada et al., Materials Research Bulletin 35, 2397, 2000; COD 1526788). The relaxed volume is 3.8% larger. In the measured cell, the relaxed fractional coordinates put every atom within 0.12 Å of its measured place."], "notes_on_the_results": {"notes": ["Relaxed NaBiO₃: space group R-3, 10 atoms in the primitive cell, 14.84 Å³ per atom, 6.26 g/cm³", "Neighbours: Na has 6 O (3 at 2.35 and 3 at 2.54 Å) [NaO₆ octahedron, angles 71 to 104°]. Bi has 6 O (3 at 2.14 and 3 at 2.20 Å) [BiO₆ octahedron, angles 81 to 99°]. O has 2 Bi at 2.14 and 2.20 Å and 2 Na at 2.35 and 2.54 Å. The shortest Na–Bi distance is 3.29 Å, Bi–Bi 3.31 Å and Na–Na 3.42 Å.", "Formation energy: −1.285 eV per atom, from bcc Na (space group Im-3m), rhombohedral Bi (space group R-3m) and O₂ molecules.", "Magnetism: no moments survive from a start with parallel spins.", "Band gap (rVV10): 0.90 eV, indirect, from a point near k = (0.53, −0.4, 0.38) to Γ. The least direct gap is 1.03 eV, at Γ. Here k is in the reciprocal axes of the conventional cell."]}, "run_times": {"this_calculation": ["VASP, rVV10 single point, 2 runs (10 atoms): 34 s (50 k-points, spin-polarised, light settings) and 51 s (162 k-points) on 16 vCPUs (Intel Xeon).", "The learned potential PET-OMat, finite-difference Hessian to precondition DFT's relaxation, 2 runs (10 atoms): 8 s each on 4 vCPUs (Intel Xeon).", "VASP, rVV10 relaxation, 2 runs (10 atoms): 81 s (4×4×4 k-mesh, 3 steps) and 91 s (50 k-points, 4 steps) on 16 vCPUs (Intel Xeon).", "VASP, rVV10 single point with band energies (10 atoms, 162 k-points, bands at 172 k-points): 2.4 min on 16 vCPUs (Intel Xeon).", "Together these used 1.8 vCPU-hours."]}}